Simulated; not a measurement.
{"fragment": "N", "formula": "N", "covered_by": "N*, 4 in the cell, or 4.4 a nm²", "face": "CoAl(110)", "about": "Part of a network of reactions for the thermal atomic layer deposition of CoAl on itself. The slab was cut from the crystal at rev-vdW-DF2's lattice (a = 2.839 Å), and is 6.2 Å thick, with its lowest 50% of atoms held and Al and Co outermost. It's the face that NiAl and RhAl have lowest in rev-vdW-DF2, and its surface energy is 5% above that of CoAl's own lowest, (210), at the middle of the film's range of chemical potentials. In rev-vdW-DF2's tests of this slab with Cl, CO and an adatom, a finer k-mesh than the energies' moved an energy of adsorption by up to 0.02 eV (0.8%), a wider cell (where the site was the same) by 0.006 eV (0.3%), and more held layers by 0.04 eV (1.9%), where the percentages are of those energies' mean size. The clean slab has no moment in rev-vdW-DF2, but r²SCAN+rVV10 has a magnetic state that is 41 meV an atom lower, which isn't used.", "method": "Plane-wave PAW DFT in our DFT code. rev-vdW-DF2 made the structures and vibrations, from starts that learned potentials proposed, and r²SCAN+rVV10, optB88-vdW and RPBE are single points on those structures. optB88-vdW is close kin to rev-vdW-DF2, so their agreement shows little. RPBE has no dispersion, so it binds large fragments too weakly, to the slab and to each other. A star marks what is adsorbed. Energies are electronic, with no zero-point energy unless they say so. PET-MAD ran with D3 dispersion. The slab is Al32Co32, with its lowest 32 atoms held, in a cell of 0.91 nm² by 20 Å, with a dipole correction. Its k-mesh is 2×2 shifted for structures and 3×3 shifted for energies, which are extrapolated from a Gaussian smearing of 0.2 eV. Each energy had a search for lower electronic states. rev-vdW-DF2's also tested for a magnet, and the other methods have spin only where it found one. In a bond or a structure the slab's atoms are marked (s) and the layer's (l), and z is from the slab's highest atom under the layer alone. Atoms count as bonded within 1.22 times the sum of their covalent radii plus 0.1 Å, and hollows of different stacking aren't told apart. Wavenumbers are with the slab held still, so by the reduced mass the stretch of a bond to one of its atoms is too low, by up to about half where that atom is much the lighter. The layer is held still too, so the stretch of a heavy atom's bond to one of its light atoms can be several times too low. The layer's copies are spectators, and whatever the equation names is added to them. Every structure has that same count, which stay whole on the slab but are arranged anew, and its energy is taken against the layer alone, as its own search arranged it, which needn't be the lowest way. What is added can squeeze the spectators into the rest of a small cell, which can cost more than on a wide face at this coverage. Only a metal atom that is added, bare or in a complex, may bond to spectators, and not if one of its ligands is their like. Any other bond to one counts as another species, and so as another step. Whether such a layer would form, or last at a process's temperature, isn't tested here.", "the_layer_alone_in_rev-vdW-DF2": {"copies_by_their_bonds": {"N to 2 Al and 2 Co": 2, "N to 1 Al and 2 Co": 2}}, "known_errors": ["Against 9 binding energies of H, O and small molecules on Ru, Rh and Ir, derived from measurements, the mean absolute error was 0.33 eV (29% of the mean size) in rev-vdW-DF2, 0.49 (43%) in r²SCAN+rVV10, 0.33 (29%) in optB88-vdW and 0.29 (25%) in RPBE. In rev-vdW-DF2, all of them were too strong. RPBE's error is mostly that of NH₃ and two alkanes, which it binds too weakly or not at all. In rev-vdW-DF2, 7 differences between them of over 0.2 eV (0.61 on average) were 25% off, and 100% had the right sign. So rev-vdW-DF2 missed our pass mark (0.2 eV and 25%, with differences under 50% off and 85% right in sign). Trends between faces are barely tested. No measured case had a halogen, a precursor or a large ligand, or was on Mo or a compound.", "That check is of clean faces. Among spectators only two values were checked, water's binding among O on Ru and CO's barrier to burning among O on Rh (with 0.44 of a layer, against the measured 0.5), and the mean absolute error was 0.18 eV (20% of the mean size) in rev-vdW-DF2, 0.33 (37%) in r²SCAN+rVV10, 0.18 (21%) in optB88-vdW and 0.27 (30%) in RPBE. These are too few for a pass.", "A lower arrangement may exist. A fragment that is no step's reactant has seldom had such a start.", "Of 161 random states and tops on covered faces, a search twice as long from another seed found one lower by over 0.1 eV for 29 (18%), by 1.12 eV at most, and only a higher one for 25. It found one for 1 of the 2 that had none.", "In 14 random cases with no spin in the narrower cells, VASP's r²SCAN+rVV10 gave the saddles' heights over their two ends within 0.008 eV of this program's on average (1.0% of their mean size), and 0.04 eV at worst."], "search": "The learned potential PET-MAD relaxed 72 starts, and then 32 changes to the lowest. Some were set aside, as it bonded to a spectator (8 starts). Another learned potential relaxed the lowest again. DFT relaxed 5 of the proposed structures.", "reaction": "NH3(g) → N* + 1.5 H2(g)", "its_energy_eV": {"covered": {"rev-vdW-DF2": 0.73, "r²SCAN+rVV10": 0.81, "optB88-vdW": 0.67, "RPBE": 1.26, "range": "0.59 eV, 68% of their mean size (0.14 eV without RPBE)", "signs": "agree"}, "clean": {"rev-vdW-DF2": 0.05, "r²SCAN+rVV10": 0.02, "optB88-vdW": 0.01, "RPBE": 0.61}}, "rise_from_the_clean_face_eV": {"rev-vdW-DF2": 0.68, "r²SCAN+rVV10": 0.78, "optB88-vdW": 0.66, "RPBE": 0.65, "range": "0.13 eV, 19% of their mean size (0.12 eV without RPBE)", "signs": "agree"}, "in_rev-vdW-DF2": {"bonded": "N to 2 Al and 2 Co", "bonded_on_the_clean_face": "N to 3 Al and 2 Co", "bonds_to_the_slab_Å": {"N1–Co(s)": [1.84, 1.84], "N1–Al(s)": [1.87, 1.88]}, "bader_charge_e": -1.72, "work_function_eV": {"the_layer_alone": 5.21, "with_it": 5.35}, "wavenumbers_cm-1": "381 610 646", "moment_of_the_cell_μB": {"the_layer_alone": 1.6, "with_it": 0}, "to_the_nearest_spectators_Å": ["N1–N(l) 3.25", "N1–N(l) 3.37", "N1–N(l) 3.38"], "structure_Å": "N1 0.00 0.00 0.50; Al(s) -1.50 0.96 -0.10; Al(s) 1.48 -0.99 -0.09; Co(s) 0.99 1.48 0.03; Co(s) -0.93 -1.40 -0.23; N(l) 1.16 3.00 0.92; N(l) -2.88 1.69 0.92; N(l) 2.90 -1.69 0.91"}, "doubts": ["Some of these results are doubtful; see the notes after them."], "notes_on_the_results": {"doubts": ["N* had the program's warning on its electronic state: unconfirmed nonmagnetic state.", "The layer alone has a moment, but r²SCAN+rVV10 would make the whole slab a magnet. So that method ran without spin, and its energy includes rev-vdW-DF2's change with spin, of -0.01 eV.", "The layer alone had the program's warning on its electronic state: unconfirmed state."]}, "run_times": ["a search for a fragment's layers with the learned potential PET-MAD (80 atoms): 1,536 s on 16 vCPUs (AMD EPYC).", "anneals by molecular dynamics, and relaxations with a learned potential, and not DFT (68 atoms): 113 s on one shared H100.", "relaxations with a learned potential, and not DFT, 2 runs (68 to 69 atoms): 1 to 2 s each on one shared H100.", "rev-vdW-DF2 relaxation of a slab in our DFT code, 10 runs (68 to 69 atoms): 27 to 78 s each on 16 vCPUs (AMD EPYC, Intel Xeon).", "rev-vdW-DF2 single point on a slab in our DFT code, with a search for lower electronic states, 5 runs (68 to 69 atoms): 32 to 4,475 s each on 16 vCPUs (AMD EPYC, Intel Xeon).", "a search for a fragment's poses with the learned potential PET-MAD (65 atoms): 56 s on 16 vCPUs (AMD EPYC).", "a search for a fragment's poses among spectators with the learned potential PET-MAD (69 atoms): 166 s on 16 vCPUs (AMD EPYC).", "r²SCAN+rVV10 single point on a slab in our DFT code, with a search for lower electronic states, 2 runs (68 to 69 atoms): 64 to 95 s each on 16 vCPUs (AMD EPYC).", "optB88-vdW single point on a slab in our DFT code, with a search for lower electronic states, 2 runs (68 to 69 atoms): 24 to 2,078 s each on 16 vCPUs (AMD EPYC).", "RPBE single point on a slab in our DFT code, with a search for lower electronic states, 2 runs (68 to 69 atoms): 19 to 415 s each on 16 vCPUs (AMD EPYC).", "rev-vdW-DF2 force constants of an adsorbate by finite differences in our DFT code (69 atoms): 69 s on 16 vCPUs (AMD EPYC)."]}